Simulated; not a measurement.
{"formula": "In2TaF8", "space_group": "P-1", "property": "plasma frequency and Fermi velocity", "method": {"name": "r²SCAN+rVV10", "program": "The DFT code and BoltzTraP2 26.3.1", "known_error": "In our tests on 28 metals, its plasma frequencies missed the measured ones by 13% in the median and were mostly too high, most of all in the magnets Fe and FeSn, at 1.7 and 2.6 times the measured."}, "notes": ["BoltzTraP2 interpolated the bands from 1651 irreducible k-points. The sums over the Fermi surface are at 300 K, without spin–orbit coupling. The plasma frequency is Drude's, unscreened. All electrons are taken to have one mean free path λ, which isn't calculated. Correlations that make electrons heavier are left out."], "caution": "The crystal's structure or ground state is in some doubt; see the notes after the results.", "structure": {"cell": {"a": 4.535, "b": 5.954, "c": 7.485, "alpha": 65.83, "beta": 82.91, "gamma": 69.51}, "sites": [["In", "2i", 0.3647, 0.2819, 0.4464], ["Ta", "1a", 0, 0, 0], ["F", "2i", 0.0831, 0.1338, 0.1715], ["F", "2i", 0.1835, 0.6225, 0.527], ["F", "2i", 0.302, 0.117, 0.8186], ["F", "2i", 0.3064, 0.6629, 0.1322]], "relaxed_in": "r²SCAN+rVV10", "starting_structure": "a calculated one from the Alexandria database"}, "values": {"plasma_frequency_eV": 1.95, "rms_fermi_velocity_1e5_m_per_s": 3.86, "resistivity_times_mean_free_path_1e-16_ohm_m2": 52.2, "lowest_plasma_frequency_eV": 0.57, "highest_plasma_frequency_eV": 2.46, "resistivity_times_mean_free_path_along_best_axis_1e-16_ohm_m2": 33.4, "resistivity_times_mean_free_path_along_worst_axis_1e-16_ohm_m2": 444}, "ground_state": {"method": "r²SCAN+rVV10", "program": "dft", "energy_above_hull_meV_per_atom": 72, "magnetic_order": "none"}, "notes_on_the_results": {"notes": ["The plasma frequency is 2.46 eV at 4° from [1−10], 2.25 at 18° from [110] and 0.57 at 4° from the normal to the ab plane, with a root mean square of 1.95. On their own k-mesh, these sums have 0.15 states per eV and atom at the Fermi level.", "The resistivity times λ is 33.4 × 10⁻¹⁶ Ω m² at 11° from [1−10], 39.5 at 13° from a and 444 at 2° from the normal to the ab plane, with a harmonic mean of 52.2.", "The remaining notes are on the crystal's structure and ground state.", "The crystal's relaxation moved far from the starting structure.", "The ground state's Fermi level lies about 1.4 eV above a gap of about 1.6 eV, with 1 electron between them for every 11 atoms, and about 0.5 eV below a gap of about 0.5 eV, with 1 hole between them for every 11 atoms.", "In our runs, under 1% of the halogen-rich crystals that began from a measured structure were metals without moments. So the real crystal may distort, split its valences or take moments, and have a gap, though HSE06 seldom opened one in such a metal's own structure."]}, "run_times": {"this_property": ["r²SCAN+rVV10 single point with band energies, 5 runs (11 atoms, 315 k-points): from 12 s (bands at 244 k-points) to 28 s (bands at 1,651 k-points) on 16 vCPUs (AMD EPYC), summing to 87 s.", "BoltzTraP2, band interpolation and Boltzmann transport, 3 runs (11 atoms, 1 band): from 2 s (244 irreducible k-points) to 8 s (1,651 irreducible k-points) on 4 vCPUs (AMD EPYC), summing to 13 s.", "Together these used 24 vCPU-minutes."]}}